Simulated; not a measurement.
{"formula": "Cs2CrP3O10", "space_group": "P2_1/c", "property": "Bader charges", "method": {"name": "r²SCAN+U (U = 1 eV on Cr), with Bader's analysis of the density", "program": "our DFT code", "known_error": "In our tests on over 100 crystals, our DFT code's and VASP's mean charges of an element differed by 0.01 e in the median, and by about 0.3 e at most, in perchlorates, where our DFT code's match a calculation with all the electrons."}, "notes": ["Sites are numbered by element in the order of the structure's list, and are given only where an element's atoms differ by 0.05 e or more.", "A Bader charge is not an oxidation state: in a salt it's usually smaller, and in an alloy it also counts how the atoms share the space.", "Our own script averages the atoms' charges, and gives any maximum of the density on a bond between two like atoms of a non-metal or metalloid to those atoms.", "The remaining notes are on the crystal's structure and ground state.", "In our tests on oxides, the gap in r²SCAN with a U missed measured ones by 0.5 eV on average, and was about as often too wide as too narrow.", "r²SCAN+U can choose the wrong magnetic order, or give one to a crystal that really has none."], "values": {"mean_charges_e": {"Cs": 0.92, "Cr": 2.01, "P": 3.86, "O": -1.54}, "charges_of_unlike_sites_e": {"O1": -1.56, "O2": -1.56, "O3": -1.62, "O4": -1.51, "O5": -1.51, "O6": -1.51, "O7": -1.61, "O8": -1.52, "O9": -1.52, "O10": -1.52}, "mean_basin_volumes_Å3": {"Cs": 37.4, "Cr": 7.7, "P": 2.9, "O": 16.6}}, "structure": {"cell": {"a": 12.418, "b": 9.009, "c": 9.629, "beta": 95.68}, "sites": [["Cs", "4e", 0.0386, 0.1031, 0.2358], ["Cs", "4e", 0.3542, 0.1153, -0.0044], ["Cr", "4e", 0.3461, 0.6488, 0.8588], ["P", "4e", 0.1868, 0.717, 0.5695], ["P", "4e", 0.2404, 0.038, 0.5786], ["P", "4e", 0.4497, 0.5793, 0.1803], ["O", "4e", 0.0713, 0.6698, 0.5577], ["O", "4e", 0.1759, 0.1678, 0.6132], ["O", "4e", 0.1871, 0.6103, 0.127], ["O", "4e", 0.2365, 0.7205, 0.4305], ["O", "4e", 0.2592, 0.631, 0.6785], ["O", "4e", 0.2651, 0.0232, 0.4282], ["O", "4e", 0.3546, 0.0468, 0.6731], ["O", "4e", 0.4302, 0.678, 0.303], ["O", "4e", 0.4401, 0.6575, 0.0405], ["O", "4e", 0.447, 0.5059, 0.7819]], "relaxed_in": "r²SCAN+U (U = 1 eV on Cr)", "starting_structure": "a calculated one from the Materials Cloud three-dimensional crystals database, as copied in the data set Massive Atomic Diversity"}, "ground_state": {"method": "r²SCAN+U", "program": "our DFT code", "energy_above_hull_meV_per_atom": 0, "magnetic_order": "antiferromagnetic"}, "notes_on_the_results": {"notes": ["The basins leave out 4% of the cell, where the density is under 0.001 electrons per bohr³."]}, "run_times": {"this_property": ["Our DFT code, r²SCAN+U single point with Bader charges (64 atoms, 36 k-points, spin-polarised): 6.0 min on 16 vCPUs (Intel Xeon)."]}}